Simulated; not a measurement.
{"formula": "Zn2Ga5Al5", "space_group": "C2/m", "property": "orbital make-up of the electronic states", "method": {"name": "r²SCAN, with Löwdin's projections of the states", "program": "our DFT code", "known_error": "In our tests on 61 crystals, our DFT code and VASP agreed within 0.05 eV on a centre and 1 point on a share nine times in ten, but another choice of orbitals often changes a share by 10 to 60% of itself, and typically moves a centre by 0.1 eV, or by 0.3 for an early metal's d and 0.7 for a metal's p."}, "notes": ["Our DFT code projects the states on free atoms' orbitals, made orthogonal by Löwdin's method, and our own script averages over energy, so counts and shares are approximate.", "A shell's centre is the mean energy of the middle 80% of its filled states, over all its element's atoms, and its marks are the means around their 10% and 90% points. Its count includes its share of the bonds, so a formally empty shell has one too.", "In our tests against measurement (in arXiv:1505.05245 and arXiv:2007.11150), r²SCAN put the d states of Zn and Cd 1.6 to 3.2 eV too high.", "Energies are from the Fermi level, and states are counted down to −17 eV. A shell may have gaps between its marks, so its centre is a mean and needn't be a level. Weight in a distant band can pull a mark far out, and the centre too.", "Densities of states are of both spins, and are converged to about 5%, except beside narrow peaks and in dips. Those at the Fermi level are averaged over about 0.1 eV, so beside a steep edge they take in its tail.", "The rest of the states lies in shells that aren't named, such as most elements' outer s, or in no orbital, as between the atoms. Most metals' empty p shells aren't projected on, so their neighbours' counts and shares take in part of that weight."], "structure": {"cell": {"a": 8.059, "b": 2.929, "c": 17.612, "beta": 96.18}, "sites": [["Zn", "4i", 0.2166, 0, 0.7431], ["Ga", "2a", 0, 0, 0], ["Ga", "4i", 0.2498, 0, 0.9071], ["Ga", "4i", 0.2594, 0, 0.4161], ["Al", "2c", 0, 0, 0.5], ["Al", "4i", 0.4787, 0, 0.6647], ["Al", "4i", 0.4914, 0, 0.1764]], "relaxed_in": "r²SCAN", "starting_structure": "a calculated one from the Alexandria database"}, "values": {"filled_shells": {"Zn 3d": {"electrons_per_atom": 9.9, "centre_eV": -7.87, "lower_mark_eV": -8.2, "upper_mark_eV": -7.5}, "Ga 4s": {"electrons_per_atom": 1.2, "centre_eV": -5.78, "lower_mark_eV": -10.1, "upper_mark_eV": -1.3}, "Ga 4p": {"electrons_per_atom": 2.0, "centre_eV": -4.1, "lower_mark_eV": -8.9, "upper_mark_eV": -0.8}, "Al 3p": {"electrons_per_atom": 2.2, "centre_eV": -4.29, "lower_mark_eV": -9.0, "upper_mark_eV": -0.8}}, "states_at_the_fermi_level_per_eV_per_atom": 0.35, "mean_states_per_eV_per_atom_in_ranges_from_the_fermi_level": {"−1.5 to 0 eV": 0.33, "−0.3 to 0 eV": 0.35, "0 to 0.3 eV": 0.34, "0 to 1.5 eV": 0.37}, "shares_at_the_fermi_level_percent": {"Al 3p": 32, "Ga 4p": 32, "Ga 4s": 12, "Zn 3d": 1, "the rest": 22}, "states_at_the_fermi_level_per_eV_per_atom_of_its_element": {"Zn 3d": 0.013, "Ga 4s": 0.1, "Ga 4p": 0.27, "Al 3p": 0.27}}, "ground_state": {"method": "r²SCAN", "program": "our DFT code", "energy_above_hull_meV_per_atom": 119, "magnetic_order": "none"}, "notes_on_the_results": {"notes": ["Within 1.5 eV of the Fermi level the density of states, per eV and atom and averaged over about 0.1 eV, is highest (0.41) at +1.45 eV. Within 1.5 eV of the Fermi level it is lowest (0.31) at −0.85 eV."]}, "run_times": {"this_property": ["Our DFT code, r²SCAN single point with density of states (12 atoms, 507 k-points, 2,304-point k-mesh for the density of states): 54 s on 16 vCPUs (AMD EPYC)."]}}